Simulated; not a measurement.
{"formula": "DyTaO4", "space_group": "C2/c", "property": "refractive index and optical absorption", "method": {"name": "r²SCAN by independent particles, moved to HSE06's gap, without excitons, local fields, phonons or spin–orbit coupling", "program": "our DFT code"}, "notes": ["The 4f electrons of Dy are held in the core, so every transition from or to them is missing, and the real crystal can absorb light below these onsets.", "The onsets share the error of HSE06's gap. In our tests on 35 oxides of early transition metals to which it gave over 4 eV, HSE06's gap was always wider than the measured one, mostly an edge of absorption, by 1.0 eV on average.", "Coordinates of k are in the reciprocal axes of the conventional cell.", "The remaining notes are on the crystal's structure and ground state.", "Dy is calculated as trivalent, with its 4f electrons held in the core, so their moment and levels are left out. Its PAW file is pslibrary's, regenerated with an added f projector that was set by agreement with VASP.", "The gap in r²SCAN is usually too narrow, but the 4f levels that are left out, above all Pr's and Tb's, can really lie inside a wide gap, and make the real one narrower still.", "The ground state's values with spin–orbit coupling are our DFT code's without it, plus the changes that VASP finds in r²SCAN, since our DFT code can't add it with our PAW files that hold 4f electrons in the core."], "values": {"refractive_index_at_long_wavelengths": 2.04, "electronic_permittivity": 4.17, "refractive_index_at_589_nm": 2.08, "refractive_index_at_589_nm_by_polarisation": {"at 54° from a": 2.04, "along b": 2.04, "at 13° from c": 2.14}, "birefringence_at_long_wavelengths": 0.09, "birefringence_at_589_nm": 0.098, "abbe_number": 44, "onset_of_direct_absorption_at_1_per_μm_eV": 6.02, "onset_above_band_gap_eV": 0.28, "onset_of_direct_absorption_at_10_per_μm_eV": 6.27, "direct_absorption_at_589_nm_per_μm": 0, "efficiency_of_an_ideal_solar_cell_0.5_μm_thick_by_direct_absorption_percent": 0.0}, "measured": ["Measured on DyTaO4 (M'-type fergusonite, P2/a, P2/c): electronic permittivity 4.66 (ceramic, 300 K, infrared reflectivity fit)."], "structure": {"cell": {"a": 6.985, "b": 10.946, "c": 5.058, "beta": 130.72}, "sites": [["Dy", "4e", 0, 0.1312, 0.25], ["Ta", "4e", 0, 0.6022, 0.25], ["O", "8f", 0.1576, 0.2899, 0.6603], ["O", "8f", 0.2432, 0.4686, 0.2117]], "relaxed_in": "r²SCAN", "starting_structure": "a calculated one from the Materials Project"}, "ground_state": {"method": "r²SCAN", "program": "our DFT code", "energy_above_hull_meV_per_atom": 0, "magnetic_order_without_4f_moments": "none"}, "notes_on_the_results": {"notes": ["Every transition is moved up by 1.09 eV, which makes the least direct gap 5.91 eV, as in HSE06. The band gap in HSE06 is 5.74 eV, and without phonons nothing is absorbed between the two.", "The transition across r²SCAN's least direct gap, at the zone-boundary point k = (0, 1, 0), is forbidden or nearly so: its Kane energy 2|p|²/m is under 0.01 eV. The first transition at that point whose mean Kane energy is 1 eV or more lies 0.11 eV higher.", "Some polarisation reaches 1 per μm at 5.96 eV, and at 6.13 eV all of them do, a spread of 0.17 eV. The first polarisation lies at 65° from a and the last along b, 90° apart.", "Up to 13 eV, the mean ε₂, smoothed, has peaks of 5.1 at 7.2 eV, 4.7 at 7.9 eV, 4.7 at 8.5 eV and 6.4 at 11.2 eV."], "on_the_method": {"known_error": "We have no test with 4f electrons held in the core, and in our tests on 54 other crystals with direct gaps over 1.2 eV, it missed the refractive index measured below the gap by 3% on average."}}, "run_times": {"this_property": ["Our DFT code, HSE06 single point with band energies (12 atoms, 45 k-points, bands at 8 k-points): 70 s on 16 vCPUs (Intel Xeon).", "Our DFT code, r²SCAN single point with independent-particle optics, 2 runs (12 atoms, 120 k-points): 19 s (1 k-point for the optics, 42 empty bands) and 2.8 min (54 empty bands) on 4 vCPUs (AMD EPYC).", "Together these used 31 vCPU-minutes."]}}